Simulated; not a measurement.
{"material": "amorphous Hf₀.₈Si₀.₂O₁.₄₅N₀.₃₆ on SiGe", "family": "amorphous insulators on silicon, germanium and other cubic channels", "design": {"channel": "SiGe", "host": "Hf", "guest": "Si", "share": 0.2, "nitrogen": 0.2}, "what": "one periodic stack of amorphous Hf₀.₈Si₀.₂O₁.₄₅N₀.₃₆ and SiGe(001), with two interfaces", "formula": "Hf36Ge44N20O76Si53", "method": "A stack is periodic, with two abrupt interfaces on SiGe(001), and has no native oxide, interlayer, hydrogen or fixed charge. The insulator has just enough extra anions to take the electrons of the faces' cut bonds. The channel is an unstrained, ordered cell of eight atoms, and not a random alloy. The insulator was melted and quenched between the faces by the learned potential PET-MAD, with every mass set to 25 u, under restraints that keep the channel whole, its back bonds free of anions, the anions apart and the film unpolarised. Then r²SCAN relaxed it for up to about eight steps at one k-point, with the channel's inner planes held, and lined up the two sides by the potentials at their atoms. The insulator's edges are medians over 6 cells of the glass alone, which PET-MAD quenched and r²SCAN relaxed. They are from PBE0 with 1/ε∞ of exact exchange, in one snapshot of PET-MAD's zero-point and 300 K vibrations. The channel's edges are HSE06's at r²SCAN's lattice, with the valence edge raised as spin–orbit coupling raises r²SCAN's. The code is our DFT code, but for the channel's lattice and spin–orbit shift and the glass's ε∞, which are VASP's.", "check_against_measurements": {"summary": "This method failed its check, against internal photoemission from one group on 12 channels and photoemission from seven groups on silicon. Between channels, a change in the insulator's conduction edge over the channel's valence edge was 0.68 eV off (root mean square), where 0.5 was allowed and predicting no change gives 0.70. A change of insulator was 0.69 eV off for electrons, against 0.64, and 0.87 for holes, against 0.92. Without silica, both were about twice as far off as predicting no change. Against internal photoemission, the conduction edges of insulators other than silica lay 0.5 eV too low on silicon, on average, and 0.5 eV too high on germanium. Barriers for holes were 0.7 eV too high on average, and Al₂O₃'s and HfO₂'s on silicon 0.9 to 2.3 eV too high. Nine of the alloy channels weren't compared, SiGe among them. The channel's gap, which the barrier for electrons subtracts, is unchecked, as are the density, the permittivity and the bonds.", "properties": {}}, "caveats": ["The potential feels no long-range field, and it sets where the ions near the interface end up, and so the interface's dipole. Melting eight pairs again in r²SCAN moved their mean barriers by up to 0.7 eV, and the standard errors leave that out.", "A stack has a gap if r²SCAN gives it over 0.3 eV at its one k-point. The others are averaged in, and the mean is unsound if they are the majority.", "By our own rule, a cell is partly crystallised if its cations' strongest Bragg peak is over half a perfect crystal's. Glassy ones have 0.15 to 0.4 of it, and some lie between.", "The hybrid's gaps of these glasses can miss those of real films by about 2 eV either way. Silica's is 9.9 eV against a measured 8.9 (Afanas'ev and Stesmans, 2000)."], "this_stack": {"electron_barrier_ev": 1.654, "hole_barrier_ev": 2.753, "r2scan_gap_at_one_k_point_ev": 0.27}, "mean_of_all_stacks": {"electron_barrier_ev": 2.209, "hole_barrier_ev": 2.201, "percent_with_a_gap": 60.0}, "partly_crystallised": false, "strongest_bragg_peak_of_the_cations": 0.236, "mean_atom_of_the_channel_faces": {"bonds_to_insulator_anions": 1.938, "bonds_to_insulator_cations": 0.062, "bonds_along_the_face": 0.0, "share_with_under_four_bonds": 0.062}, "largest_force_left_ev_angstrom": 0.126, "quench_ps": 13.8, "structure_from_learned_potential": {"lattice_angstrom": [[11.106, 0.0, 0.0], [0.0, 11.106, 0.0], [0.0, 0.0, 31.683]], "sites_fractional": [["Si", 0.032, 0.001, 0.451], ["Ge", 0.2978, 0.2876, 0.4425], ["Si", 0.0452, 0.5158, 0.4451], ["Ge", 0.2491, 0.7369, 0.4406], ["Si", 0.546, 0.9987, 0.4393], ["Ge", 0.7132, 0.2367, 0.4418], ["Si", 0.4969, 0.5023, 0.4333], ["Ge", 0.7126, 0.702, 0.4352], ["Si", 0.1375, 0.3796, 0.397], ["Ge", 0.391, 0.1173, 0.3992], ["Si", 0.1197, 0.8679, 0.3982], ["Ge", 0.374, 0.6241, 0.39], ["Si", 0.6154, 0.3703, 0.3917], ["Ge", 0.8882, 0.1275, 0.4046], ["Si", 0.6361, 0.8682, 0.3909], ["Ge", 0.8852, 0.606, 0.3986], ["Si", 0.0058, 0.251, 0.355], ["Ge", 0.2459, 0.0007, 0.3545], ["Si", 0.9975, 0.746, 0.3531], ["Ge", 0.2458, 0.4997, 0.3484], ["Si", 0.498, 0.2439, 0.3499], ["Ge", 0.7607, 0.007, 0.3528], ["Si", 0.5028, 0.7518, 0.3496], ["Ge", 0.7488, 0.4959, 0.3512], ["Si", 0.1223, 0.125, 0.3067], ["Ge", 0.3778, 0.375, 0.3067], ["Si", 0.1223, 0.625, 0.3067], ["Ge", 0.3778, 0.875, 0.3067], ["Si", 0.6223, 0.125, 0.3067], ["Ge", 0.8778, 0.375, 0.3067], ["Si", 0.6223, 0.625, 0.3067], ["Ge", 0.8778, 0.875, 0.3067], ["Si", 0.0027, 0.0, 0.2629], ["Ge", 0.2472, 0.25, 0.2629], ["Si", 0.0027, 0.5, 0.2629], ["Ge", 0.2472, 0.75, 0.2629], ["Si", 0.5027, 0.0, 0.2629], ["Ge", 0.7472, 0.25, 0.2629], ["Si", 0.5027, 0.5, 0.2629], ["Ge", 0.7472, 0.75, 0.2629], ["Si", 0.1223, 0.375, 0.2191], ["Ge", 0.3778, 0.125, 0.2191], ["Si", 0.1223, 0.875, 0.2191], ["Ge", 0.3778, 0.625, 0.2191], ["Si", 0.6223, 0.375, 0.2191], ["Ge", 0.8778, 0.125, 0.2191], ["Si", 0.6223, 0.875, 0.2191], ["Ge", 0.8778, 0.625, 0.2191], ["Si", 0.0027, 0.25, 0.1753], ["Ge", 0.2472, 0.0, 0.1753], ["Si", 0.0027, 0.75, 0.1753], ["Ge", 0.2472, 0.5, 0.1753], ["Si", 0.5027, 0.25, 0.1753], ["Ge", 0.7472, 0.0, 0.1753], ["Si", 0.5027, 0.75, 0.1753], ["Ge", 0.7472, 0.5, 0.1753], ["Si", 0.1223, 0.125, 0.1315], ["Ge", 0.3778, 0.375, 0.1315], ["Si", 0.1223, 0.625, 0.1315], ["Ge", 0.3778, 0.875, 0.1315], ["Si", 0.6223, 0.125, 0.1315], ["Ge", 0.8778, 0.375, 0.1315], ["Si", 0.6223, 0.625, 0.1315], ["Ge", 0.8778, 0.875, 0.1315], ["Si", 0.9965, 0.0011, 0.0861], ["Ge", 0.238, 0.2605, 0.0903], ["Si", 0.9972, 0.5005, 0.0865], ["Ge", 0.2452, 0.7477, 0.0859], ["Si", 0.5017, 0.0005, 0.0902], ["Ge", 0.7463, 0.2561, 0.0857], ["Si", 0.498, 0.5044, 0.0844], ["Ge", 0.7446, 0.7518, 0.0862], ["Si", 0.1116, 0.3706, 0.0428], ["Ge", 0.3772, 0.1369, 0.0539], ["Si", 0.1101, 0.8663, 0.0431], ["Ge", 0.3701, 0.6278, 0.0376], ["Si", 0.622, 0.3816, 0.04], ["Ge", 0.8732, 0.1296, 0.0411], ["Si", 0.6118, 0.8775, 0.0444], ["Ge", 0.8719, 0.6225, 0.0417], ["Si", 0.0197, 0.2252, 0.9972], ["Ge", 0.2332, 0.0224, 0.0136], ["Si", 0.0054, 0.7279, 0.9964], ["Ge", 0.211, 0.5129, 0.9964], ["Si", 0.5029, 0.2384, 0.0058], ["Ge", 0.7123, 0.0279, 0.0013], ["Si", 0.5031, 0.7538, 0.9954], ["Ge", 0.7185, 0.5362, 0.9906], ["Hf", 0.7755, 0.1687, 0.5957], ["N", 0.2992, 0.2876, 0.5984], ["O", 0.0329, 0.5781, 0.7947], ["O", 0.4781, 0.2366, 0.5432], ["O", 0.4645, 0.9386, 0.8798], ["O", 0.6758, 0.3586, 0.853], ["O", 0.0957, 0.0844, 0.6795], ["O", 0.7505, 0.6165, 0.8427], ["Hf", 0.8879, 0.3735, 0.7238], ["O", 0.9674, 0.6606, 0.8791], ["Hf", 0.619, 0.5186, 0.8821], ["O", 0.2716, 0.6115, 0.8834], ["O", 0.4893, 0.3519, 0.746], ["O", 0.9752, 0.2858, 0.9543], ["O", 0.9269, 0.2071, 0.7159], ["Hf", 0.0168, 0.2579, 0.8901], ["O", 0.4283, 0.8299, 0.6075], ["N", 0.5099, 0.6655, 0.8623], ["N", 0.501, 0.1212, 0.6662], ["O", 0.8148, 0.6693, 0.6991], ["O", 0.3033, 0.0078, 0.962], ["O", 0.4304, 0.1218, 0.8222], ["Si", 0.9971, 0.987, 0.7894], ["Si", 0.1891, 0.8825, 0.8441], ["O", 0.1858, 0.2095, 0.9089], ["Hf", 0.6579, 0.7382, 0.7165], ["O", 0.403, 0.4164, 0.4624], ["O", 0.3311, 0.5827, 0.6256], ["O", 0.6118, 0.6554, 0.9953], ["N", 0.2581, 0.2549, 0.4966], ["Hf", 0.1143, 0.5822, 0.9104], ["O", 0.0973, 0.0871, 0.7761], ["Hf", 0.9854, 0.9596, 0.556], ["N", 0.4573, 0.8166, 0.9503], ["O", 0.8824, 0.0141, 0.8224], ["O", 0.6267, 0.5625, 0.6167], ["O", 0.9523, 0.6199, 0.633], ["N", 0.6116, 0.1215, 0.4647], ["O", 0.0098, 0.4431, 0.8812], ["O", 0.707, 0.1924, 0.8017], ["Hf", 0.4892, 0.2311, 0.6074], ["O", 0.3118, 0.3452, 0.8492], ["O", 0.2069, 0.032, 0.8524], ["O", 0.217, 0.4461, 0.9425], ["O", 0.0888, 0.4262, 0.6473], ["O", 0.8437, 0.8589, 0.5671], ["O", 0.1215, 0.1085, 0.5506], ["O", 0.1592, 0.0567, 0.4686], ["Hf", 0.15, 0.5487, 0.7463], ["N", 0.1839, 0.8446, 0.8976], ["Hf", 0.164, 0.0228, 0.9172], ["Hf", 0.6447, 0.4381, 0.6634], ["O", 0.4681, 0.4411, 0.8993], ["N", 0.4859, 0.4789, 0.5575], ["O", 0.7743, 0.7561, 0.483], ["Hf", 0.2507, 0.189, 0.8203], ["O", 0.0851, 0.2541, 0.8329], ["O", 0.3112, 0.8195, 0.8295], ["Hf", 0.3728, 0.775, 0.8907], ["O", 0.8405, 0.2066, 0.8767], ["Si", 0.6195, 0.0355, 0.6823], ["Hf", 0.9155, 0.5253, 0.8325], ["Hf", 0.7426, 0.9998, 0.7766], ["N", 0.5755, 0.6183, 0.4563], ["O", 0.6158, 0.8864, 0.6856], ["Si", 0.5217, 0.0345, 0.8459], ["Hf", 0.1423, 0.6514, 0.5302], ["Hf", 0.8138, 0.0126, 0.8917], ["O", 0.7542, 0.8428, 0.8743], ["O", 0.2958, 0.4917, 0.7072], ["O", 0.8259, 0.4248, 0.7847], ["O", 0.4676, 0.3625, 0.6603], ["O", 0.1198, 0.8372, 0.5588], ["Hf", 0.2986, 0.8931, 0.5718], ["Hf", 0.3714, 0.517, 0.8404], ["Si", 0.6259, 0.4639, 0.5752], ["Hf", 0.4086, 0.2344, 0.7061], ["O", 0.8455, 0.2114, 0.5426], ["O", 0.2038, 0.4963, 0.5496], ["Hf", 0.4527, 0.6607, 0.5888], ["N", 0.1021, 0.6272, 0.9735], ["N", 0.1378, 0.626, 0.4649], ["Hf", 0.7937, 0.7064, 0.5404], ["Hf", 0.8242, 0.7122, 0.9105], ["N", 0.6596, 0.3294, 0.6058], ["Hf", 0.6262, 0.753, 0.8212], ["O", 0.9474, 0.844, 0.6667], ["O", 0.5968, 0.7206, 0.547], ["O", 0.9908, 0.4323, 0.4826], ["N", 0.5781, 0.1178, 0.9841], ["N", 0.6416, 0.0955, 0.8741], ["O", 0.9169, 0.7783, 0.9584], ["Hf", 0.6471, 0.3571, 0.7817], ["Si", 0.7109, 0.2164, 0.8539], ["O", 0.7479, 0.072, 0.6578], ["Hf", 0.4846, 0.7408, 0.4975], ["O", 0.0544, 0.6543, 0.7076], ["O", 0.704, 0.3574, 0.72], ["O", 0.5437, 0.6932, 0.7673], ["O", 0.5723, 0.5768, 0.6994], ["Hf", 0.4797, 0.0141, 0.9404], ["N", 0.3371, 0.7206, 0.5386], ["N", 0.7331, 0.559, 0.9313], ["N", 0.3435, 0.0291, 0.531], ["O", 0.7414, 0.5097, 0.5465], ["O", 0.9113, 0.9738, 0.7466], ["O", 0.6205, 0.0874, 0.5792], ["Hf", 0.343, 0.314, 0.9177], ["Hf", 0.4402, 0.5349, 0.7464], ["Si", 0.2249, 0.1124, 0.5119], ["O", 0.408, 0.3135, 0.9771], ["O", 0.9615, 0.638, 0.538], ["O", 0.5929, 0.9397, 0.8131], ["O", 0.7482, 0.3428, 0.481], ["N", 0.2988, 0.5679, 0.7855], ["O", 0.7533, 0.9811, 0.9488], ["O", 0.0706, 0.3838, 0.7384], ["Hf", 0.1187, 0.203, 0.726], ["O", 0.649, 0.074, 0.7315], ["Hf", 0.5271, 0.0725, 0.5229], ["O", 0.735, 0.8176, 0.7688], ["Si", 0.9602, 0.4726, 0.6289], ["O", 0.5329, 0.4812, 0.8064], ["Hf", 0.3379, 0.3777, 0.5394], ["Si", 0.9454, 0.7008, 0.6769], ["Hf", 0.2703, 0.4299, 0.6437], ["O", 0.4193, 0.1563, 0.9104], ["O", 0.2845, 0.2081, 0.7572], ["O", 0.2459, 0.2535, 0.6791], ["Hf", 0.9277, 0.0198, 0.6718], ["O", 0.1143, 0.1115, 0.9863], ["N", 0.9534, 0.08, 0.6111], ["O", 0.2429, 0.0082, 0.618], ["O", 0.9323, 0.4041, 0.5863], ["Hf", 0.8687, 0.3847, 0.5248], ["O", 0.9899, 0.0557, 0.9065], ["O", 0.8513, 0.4307, 0.664], ["N", 0.5127, 0.9126, 0.4818], ["O", 0.9607, 0.9638, 0.4934], ["Hf", 0.1544, 0.1495, 0.6161], ["O", 0.073, 0.8766, 0.8114]]}, "structure_after_r2scan": {"lattice_angstrom": [[11.106, 0.0, 0.0], [0.0, 11.106, 0.0], [0.0, 0.0, 31.683]], "sites_fractional": [["Si", 0.0385, 0.0008, 0.4505], ["Ge", 0.2997, 0.2907, 0.4426], ["Si", 0.0487, 0.5184, 0.4446], ["Ge", 0.2552, 0.7415, 0.4427], ["Si", 0.55, 0.0019, 0.4398], ["Ge", 0.7178, 0.2417, 0.4425], ["Si", 0.4979, 0.5054, 0.4316], ["Ge", 0.7128, 0.7048, 0.4348], ["Si", 0.139, 0.3806, 0.3962], ["Ge", 0.3912, 0.1194, 0.3995], ["Si", 0.1256, 0.8658, 0.3974], ["Ge", 0.3715, 0.6295, 0.3886], ["Si", 0.619, 0.3716, 0.3911], ["Ge", 0.8925, 0.1287, 0.4047], ["Si", 0.6362, 0.8707, 0.3903], ["Ge", 0.8864, 0.6096, 0.3986], ["Si", 0.0069, 0.2524, 0.3548], ["Ge", 0.2475, 0.0017, 0.3543], ["Si", 0.9989, 0.7482, 0.3532], ["Ge", 0.2476, 0.5005, 0.3482], ["Si", 0.4991, 0.2448, 0.3503], ["Ge", 0.7625, 0.0086, 0.3531], ["Si", 0.5037, 0.7532, 0.3493], ["Ge", 0.7508, 0.4979, 0.3513], ["Si", 0.1223, 0.125, 0.3067], ["Ge", 0.3778, 0.375, 0.3067], ["Si", 0.1223, 0.625, 0.3067], ["Ge", 0.3778, 0.875, 0.3067], ["Si", 0.6223, 0.125, 0.3067], ["Ge", 0.8778, 0.375, 0.3067], ["Si", 0.6223, 0.625, 0.3067], ["Ge", 0.8778, 0.875, 0.3067], ["Si", 0.0027, 0.0, 0.2629], ["Ge", 0.2472, 0.25, 0.2629], ["Si", 0.0027, 0.5, 0.2629], ["Ge", 0.2472, 0.75, 0.2629], ["Si", 0.5027, 0.0, 0.2629], ["Ge", 0.7472, 0.25, 0.2629], ["Si", 0.5027, 0.5, 0.2629], ["Ge", 0.7472, 0.75, 0.2629], ["Si", 0.1223, 0.375, 0.2191], ["Ge", 0.3778, 0.125, 0.2191], ["Si", 0.1223, 0.875, 0.2191], ["Ge", 0.3778, 0.625, 0.2191], ["Si", 0.6223, 0.375, 0.2191], ["Ge", 0.8778, 0.125, 0.2191], ["Si", 0.6223, 0.875, 0.2191], ["Ge", 0.8778, 0.625, 0.2191], ["Si", 0.0027, 0.25, 0.1753], ["Ge", 0.2472, 0.0, 0.1753], ["Si", 0.0027, 0.75, 0.1753], ["Ge", 0.2472, 0.5, 0.1753], ["Si", 0.5027, 0.25, 0.1753], ["Ge", 0.7472, 0.0, 0.1753], ["Si", 0.5027, 0.75, 0.1753], ["Ge", 0.7472, 0.5, 0.1753], ["Si", 0.1223, 0.125, 0.1315], ["Ge", 0.3778, 0.375, 0.1315], ["Si", 0.1223, 0.625, 0.1315], ["Ge", 0.3778, 0.875, 0.1315], ["Si", 0.6223, 0.125, 0.1315], ["Ge", 0.8778, 0.375, 0.1315], ["Si", 0.6223, 0.625, 0.1315], ["Ge", 0.8778, 0.875, 0.1315], ["Si", 0.9957, 0.0016, 0.0864], ["Ge", 0.239, 0.2599, 0.0907], ["Si", 0.9971, 0.5, 0.0866], ["Ge", 0.2456, 0.7473, 0.0861], ["Si", 0.5017, 0.0003, 0.0901], ["Ge", 0.7476, 0.2561, 0.0862], ["Si", 0.4987, 0.5044, 0.0844], ["Ge", 0.7444, 0.7519, 0.0863], ["Si", 0.1139, 0.3709, 0.0429], ["Ge", 0.3794, 0.1388, 0.0537], ["Si", 0.1119, 0.8684, 0.0434], ["Ge", 0.3717, 0.6275, 0.0375], ["Si", 0.6254, 0.382, 0.0403], ["Ge", 0.8738, 0.13, 0.0408], ["Si", 0.6123, 0.8772, 0.0438], ["Ge", 0.8745, 0.6252, 0.0415], ["Si", 0.0213, 0.2273, 0.9977], ["Ge", 0.2338, 0.0249, 0.0149], ["Si", 0.0106, 0.7303, 0.9969], ["Ge", 0.2138, 0.513, 0.9968], ["Si", 0.507, 0.239, 0.006], ["Ge", 0.7138, 0.0265, 0.0014], ["Si", 0.5044, 0.7518, 0.9956], ["Ge", 0.7232, 0.5377, 0.9907], ["Hf", 0.7845, 0.1738, 0.5956], ["N", 0.305, 0.2911, 0.5992], ["O", 0.0445, 0.5833, 0.796], ["O", 0.4817, 0.2388, 0.5432], ["O", 0.4793, 0.939, 0.8813], ["O", 0.6892, 0.3638, 0.8524], ["O", 0.1032, 0.0944, 0.6786], ["O", 0.7593, 0.6208, 0.8433], ["Hf", 0.8999, 0.3822, 0.7238], ["O", 0.9745, 0.6642, 0.8804], ["Hf", 0.6282, 0.5209, 0.8827], ["O", 0.2817, 0.6132, 0.8829], ["O", 0.5022, 0.3573, 0.7455], ["O", 0.9784, 0.2883, 0.9546], ["O", 0.9376, 0.2165, 0.715], ["Hf", 0.0251, 0.2639, 0.891], ["O", 0.4353, 0.8346, 0.6067], ["N", 0.5197, 0.6672, 0.8624], ["N", 0.5117, 0.1268, 0.6658], ["O", 0.826, 0.6779, 0.6993], ["O", 0.303, 0.003, 0.9634], ["O", 0.4367, 0.1219, 0.8233], ["Si", 0.0059, 0.9925, 0.7889], ["Si", 0.1969, 0.886, 0.8438], ["O", 0.1913, 0.2112, 0.9098], ["Hf", 0.669, 0.7444, 0.7173], ["O", 0.4042, 0.4192, 0.4597], ["O", 0.3347, 0.5884, 0.6261], ["O", 0.6124, 0.6541, 0.9914], ["N", 0.2642, 0.2563, 0.4966], ["Hf", 0.124, 0.5901, 0.9108], ["O", 0.1065, 0.0927, 0.7756], ["Hf", 0.9918, 0.9601, 0.556], ["N", 0.457, 0.8155, 0.9503], ["O", 0.8924, 0.019, 0.8221], ["O", 0.6328, 0.5668, 0.6165], ["O", 0.9646, 0.6274, 0.6332], ["N", 0.616, 0.1256, 0.464], ["O", 0.0225, 0.4479, 0.8812], ["O", 0.7197, 0.1981, 0.8012], ["Hf", 0.4968, 0.2366, 0.6075], ["O", 0.3194, 0.3451, 0.8497], ["O", 0.2126, 0.0348, 0.8531], ["O", 0.2251, 0.4504, 0.9422], ["O", 0.0962, 0.4308, 0.6479], ["O", 0.8496, 0.8601, 0.566], ["O", 0.1282, 0.1081, 0.5498], ["O", 0.1654, 0.0589, 0.4673], ["Hf", 0.1612, 0.5552, 0.7472], ["N", 0.1893, 0.8453, 0.8967], ["Hf", 0.1678, 0.0249, 0.918], ["Hf", 0.6528, 0.4439, 0.664], ["O", 0.4794, 0.438, 0.8988], ["N", 0.4892, 0.4776, 0.5592], ["O", 0.777, 0.7592, 0.4822], ["Hf", 0.258, 0.1894, 0.8204], ["O", 0.0937, 0.2572, 0.8335], ["O", 0.3216, 0.8276, 0.8289], ["Hf", 0.3806, 0.7765, 0.8899], ["O", 0.8511, 0.2104, 0.8766], ["Si", 0.6297, 0.0413, 0.6827], ["Hf", 0.9263, 0.5315, 0.8336], ["Hf", 0.751, 0.0059, 0.7772], ["N", 0.5759, 0.6212, 0.4549], ["O", 0.6276, 0.892, 0.6861], ["Si", 0.5308, 0.0375, 0.847], ["Hf", 0.144, 0.6522, 0.5304], ["Hf", 0.8196, 0.0161, 0.8923], ["O", 0.7634, 0.8464, 0.8736], ["O", 0.3064, 0.4998, 0.7078], ["O", 0.8375, 0.433, 0.7847], ["O", 0.4753, 0.3666, 0.6603], ["O", 0.1245, 0.8365, 0.5588], ["Hf", 0.3034, 0.8945, 0.5717], ["Hf", 0.3813, 0.5154, 0.8412], ["Si", 0.6313, 0.467, 0.5758], ["Hf", 0.4199, 0.2391, 0.7067], ["O", 0.8528, 0.2202, 0.5429], ["O", 0.2048, 0.4977, 0.5495], ["Hf", 0.458, 0.6641, 0.5895], ["N", 0.1074, 0.6297, 0.9739], ["N", 0.1419, 0.6264, 0.4648], ["Hf", 0.795, 0.7088, 0.5397], ["Hf", 0.8306, 0.7167, 0.9114], ["N", 0.6679, 0.3345, 0.6063], ["Hf", 0.637, 0.7585, 0.8224], ["O", 0.9609, 0.8505, 0.6667], ["O", 0.6008, 0.7203, 0.5459], ["O", 0.9967, 0.4307, 0.481], ["N", 0.5803, 0.1173, 0.9841], ["N", 0.6517, 0.1021, 0.8731], ["O", 0.9238, 0.7818, 0.9587], ["Hf", 0.6608, 0.363, 0.7817], ["Si", 0.7228, 0.2215, 0.8535], ["O", 0.7577, 0.0784, 0.6581], ["Hf", 0.4864, 0.7448, 0.4973], ["O", 0.0649, 0.6598, 0.7082], ["O", 0.7165, 0.3645, 0.7201], ["O", 0.5562, 0.6958, 0.7678], ["O", 0.5822, 0.5833, 0.699], ["Hf", 0.4796, 0.0103, 0.9427], ["N", 0.343, 0.7209, 0.5394], ["N", 0.7447, 0.5598, 0.9313], ["N", 0.3497, 0.0301, 0.5303], ["O", 0.7438, 0.5132, 0.546], ["O", 0.9196, 0.9809, 0.7461], ["O", 0.6293, 0.093, 0.5788], ["Hf", 0.35, 0.3131, 0.9177], ["Hf", 0.4524, 0.5403, 0.7473], ["Si", 0.2311, 0.113, 0.5113], ["O", 0.4149, 0.3139, 0.9763], ["O", 0.9619, 0.6338, 0.5356], ["O", 0.6008, 0.9448, 0.8131], ["O", 0.7547, 0.3486, 0.4809], ["N", 0.3104, 0.5696, 0.7864], ["O", 0.7553, 0.9797, 0.9484], ["O", 0.0822, 0.3909, 0.7393], ["Hf", 0.129, 0.2104, 0.7259], ["O", 0.6581, 0.0808, 0.7318], ["Hf", 0.533, 0.0768, 0.5233], ["O", 0.7443, 0.8236, 0.7695], ["Si", 0.9685, 0.48, 0.6295], ["O", 0.5426, 0.4834, 0.8066], ["Hf", 0.3403, 0.3795, 0.5408], ["Si", 0.9572, 0.7077, 0.6773], ["Hf", 0.278, 0.435, 0.6451], ["O", 0.4193, 0.1508, 0.9114], ["O", 0.2953, 0.2121, 0.7575], ["O", 0.257, 0.26, 0.6803], ["Hf", 0.9369, 0.0256, 0.6718], ["O", 0.1161, 0.1138, 0.9867], ["N", 0.9613, 0.083, 0.6103], ["O", 0.2478, 0.0092, 0.6178], ["O", 0.9383, 0.4123, 0.5867], ["Hf", 0.8755, 0.3938, 0.5249], ["O", 0.995, 0.0561, 0.9074], ["O", 0.86, 0.4404, 0.6644], ["N", 0.5219, 0.9158, 0.4826], ["O", 0.9673, 0.9639, 0.4929], ["Hf", 0.1618, 0.1517, 0.6158], ["O", 0.0836, 0.8814, 0.8097]]}, "definitions": "The barrier for holes is the channel's valence edge less the insulator's, and that for electrons is the insulator's conduction edge less the channel's. By our own rule, the glass's valence edge passes over one filled level for every 20 anions, which in oxides usually puts it 0.2 to 0.7 eV under the highest, and with nitrogen can put it further. Its conduction edge passes over up to as many empty levels that are spread over fewer than ten atoms.", "run_times": ["r²SCAN and HSE06 on the channel's crystal in our DFT code (8 atoms): 40 s on 16 vCPUs (AMD EPYC).", "melt, quench and vibrations of the glass with PET-MAD, 6 runs (99 atoms): 924 to 2,653 s each on 4 vCPUs (AMD EPYC, Intel Xeon).", "r²SCAN relaxation of the glass in our DFT code, 6 runs (99 atoms): 152 to 981 s each on 16 vCPUs (AMD EPYC, Intel Xeon).", "levels of the glass in our DFT code, once with HSE06 and twice with dielectric-dependent PBE0, 6 runs (99 atoms): 371 to 793 s each on 16 vCPUs (AMD EPYC, Intel Xeon).", "melt and quench of the insulator on the channel with PET-MAD, 10 runs (229 atoms): 506 to 1,579 s each on 16 vCPUs (AMD EPYC, Intel Xeon).", "r²SCAN relaxation of the stack in our DFT code, 10 runs (229 atoms): 292 to 938 s each on 16 vCPUs (AMD EPYC, Intel Xeon)."]}